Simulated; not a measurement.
{"formula": "Zr6Fe23", "space_group": "Fm-3m", "property": "surface energy and work function", "of": {"face": "(1 0 0)", "terminations": ["4 Fe, with 4 Fe at 0.61 Å and Zr at 0.97 Å beneath it as cut", "Zr4Fe3, with 4 Fe at 1.43 Å beneath it as cut"]}, "method": {"name": "r²SCAN on a slab", "program": "dft", "known_error": "In our r²SCAN tests on four faces of Fe and Ni, work functions were 0.25 to 1.0 eV too low, and Fe's mean surface energy matched measurement; other magnets' are untested."}, "notes": ["The slab was started in the crystal's magnetic order, and no other was tried at the face.", "The surface stress is rough: in our test on one face of a metal, it went from 0.8 to 1.9 N/m with the mesh and the thickness.", "The moments are sizes, for each element's outermost atoms, however deep those lie. Each is within a sphere whose radius is about 0.4 of its atom's shortest bond, so a change in that bond at the face changes the value by that alone.", "The cut breaks 29.0 Zr–Fe (2.87 to 2.99 Å), 23.2 Fe–Fe (2.40 to 2.86 Å) and 5.8 Zr–Zr (3.40 Å) bonds per nm², for the two new faces together.", "The slab's two sides differ, so its energy and stress are their means, and any pair of numbers is in the order of the terminations.", "The slab is bare and stoichiometric. A learned potential (PET-OMat) chose its cut and starting positions, from which r²SCAN relaxed it, with its middle held. A reconstruction may have been missed, and no other thickness was tried.", "The remaining notes are on the crystal's structure and ground state.", "r²SCAN puts the magnetic metals Cr, Fe and Co too low in energy beside many of their compounds, so one that has been made can seem unstable, most of all where that element is among its competing phases.", "r²SCAN can give a metal moments that are too large, or that the real one lacks, and can choose the wrong order."], "values": {"mean_surface_energy_J_per_m2": 2.17, "work_function_eV": [3.99, 3.67], "mean_tensile_surface_stress_averaged_over_directions_N_per_m": 1.7, "outer_atoms_move_out_from_slab_middle_A": [{"Fe": -0.1}, {"Zr": -0.18, "Fe": {"least": -0.1, "greatest": 0.02}}], "moment_within_spheres_of_topmost_atoms_μB": [{"Fe": 3.05, "Zr": 0.71}, {"Fe": 2.96, "Zr": 0.64}], "their_moment_within_spheres_in_the_crystal_μB": [{"Fe": 2.81, "Zr": 0.66}, {"Fe": 2.53, "Zr": 0.66}]}, "structure": {"cell": {"a": 11.749}, "sites": [["Zr", "24e", 0.2956, 0, 0], ["Fe", "4a", 0, 0, 0], ["Fe", "24d", 0, 0.25, 0.25], ["Fe", "32f", 0.1215, 0.1215, 0.1215], ["Fe", "32f", 0.3267, 0.3267, 0.3267]], "relaxed_in": "r²SCAN", "starting_structure": "a calculated one from the Materials Project", "slab": {"atoms": 58, "thickness_A": 11.7, "surface_cell": {"a": 8.31, "b": 8.31, "gamma": 90.0}}}, "ground_state": {"method": "r²SCAN", "program": "dft", "energy_above_hull_meV_per_atom": 5, "magnetic_order": "ferrimagnetic"}, "run_times": {"this_property": ["The learned potential PET-OMat, first guess at the structure, which DFT may not use (29 atoms): 13 s on 4 vCPUs (Intel Xeon).", "The learned potential PET-OMat, screening and relaxations of candidate slabs, 3 runs (at most 96 atoms): from 64 s (1 face) to 79 s (4 faces) on 16 vCPUs, summing to 3.5 min.", "r²SCAN relaxation in a fixed cell (58 atoms, 25 k-points, spin-polarised, cell with vacuum, 5 steps): 8 s on one H100 GPU.", "r²SCAN relaxation in a fixed cell, 4 runs (spin-polarised, cell with vacuum): from 2.5 min (58 atoms, 25 k-points, 5 steps) to 18 min (87 atoms, 20 k-points, 6 steps) on 16 vCPUs, summing to 28 min.", "r²SCAN single point, 2 runs (spin-polarised): 4.2 min (29 atoms, 490 k-points) and 10 min (58 atoms, 49 k-points, cell with vacuum) on 4 vCPUs.", "r²SCAN single point, 2 runs (29 atoms, spin-polarised): 9 s (588 k-points) and 11 s (560 k-points) on one H100 GPU.", "r²SCAN single point, 4 runs (spin-polarised, cell with vacuum): from 94 s (58 atoms, 49 k-points) to 5.6 min (87 atoms, 35 k-points) on 16 vCPUs, summing to 14 min.", "Together these used 13 vCPU-hours and 29 s of an H100.", "These runs were for 5 cuts of its faces together."]}}